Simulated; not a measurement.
{"formula": "LiBa3RuIrO9", "space_group": "P6_3mc", "property": "Bader charges", "method": {"name": "r²SCAN, with Bader's analysis of the density", "program": "our DFT code", "known_error": "In our tests on over 100 crystals, our DFT code's and VASP's mean charges of an element differed by 0.01 e in the median, and by about 0.3 e at most, in perchlorates, where our DFT code's match a calculation with all the electrons."}, "notes": ["Sites are numbered by element in the order of the structure's list, and are given only where an element's atoms differ by 0.05 e or more.", "A Bader charge is not an oxidation state: in a salt it's usually smaller, and in an alloy it also counts how the atoms share the space.", "Our own script averages the atoms' charges, and gives any maximum of the density on a bond between two like atoms of a non-metal or metalloid to those atoms.", "The values leave out spin–orbit coupling.", "The remaining notes are on the crystal's structure and ground state.", "The magnetic orders were compared without spin–orbit coupling, which is strong on Ru and Ir, and can change which is lowest.", "r²SCAN can choose the wrong magnetic order, or give one to a crystal that really has none."], "caution": "The crystal's structure or ground state is in some doubt; see the notes after the results.", "structure": {"cell": {"a": 5.793, "c": 14.239}, "sites": [["Li", "2a", 0, 0, 0], ["Ba", "2a", 0, 0, 0.2539], ["Ba", "2b", "1/3", "2/3", 0.0889], ["Ba", "2b", "1/3", "2/3", 0.4143], ["Ru", "2b", "1/3", "2/3", 0.8509], ["Ir", "2b", "1/3", "2/3", 0.6565], ["O", "6c", 0.1744, 0.8256, 0.5867], ["O", "6c", 0.1738, 0.8262, 0.9175], ["O", "6c", 0.4831, 0.5169, 0.7504]], "relaxed_in": "r²SCAN", "starting_structure": "a calculated one from the Materials Project"}, "values": {"mean_charges_e": {"Li": 0.91, "Ba": 1.63, "Ru": 2.0, "Ir": 2.12, "O": -1.1}, "charges_of_unlike_sites_e": {"O1": -1.06, "O2": -1.11, "O3": -1.14}, "mean_basin_volumes_Å3": {"Li": 3.0, "Ba": 22.2, "Ru": 9.7, "Ir": 10.4, "O": 13.0}}, "ground_state": {"method": "r²SCAN", "program": "our DFT code", "energy_above_hull_meV_per_atom": 0, "magnetic_order": "ferrimagnetic"}, "notes_on_the_results": {"notes": ["The remaining notes are on the crystal's structure and ground state.", "Without a U, the gap in r²SCAN of a compound with moments on an open d shell can be several times too narrow."]}, "run_times": {"this_property": ["Our DFT code, r²SCAN single point with Bader charges (30 atoms, 147 k-points, spin-polarised): 65 s on 16 vCPUs (Intel Xeon)."]}}